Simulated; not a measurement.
{"layers_of": "Cp", "formula": "C5H5", "series": "Only the coverage changes.", "abbreviations": {"Cp": "cyclopentadienyl, C5H5"}, "face": "CoAl(110)", "about": "Part of a network of reactions for the thermal atomic layer deposition of CoAl on itself. The slab was cut from the crystal at rev-vdW-DF2's lattice (a = 2.839 Å), and is 6.2 Å thick, with its lowest 50% of atoms held and Al and Co outermost. It's the face that NiAl and RhAl have lowest in rev-vdW-DF2, and its surface energy is 5% above that of CoAl's own lowest, (210), at the middle of the film's range of chemical potentials. In rev-vdW-DF2's tests of this slab with Cl, CO and an adatom, a finer k-mesh than the energies' moved an energy of adsorption by up to 0.02 eV (0.8%), a wider cell (where the site was the same) by 0.006 eV (0.3%), and more held layers by 0.04 eV (1.9%), where the percentages are of those energies' mean size. The clean slab has no moment in rev-vdW-DF2, but r²SCAN+rVV10 has a magnetic state that is 41 meV an atom lower, which isn't used.", "method": "Plane-wave PAW DFT in our DFT code. rev-vdW-DF2 made the structures and vibrations, from starts that learned potentials proposed, and r²SCAN+rVV10, optB88-vdW and RPBE are single points on those structures. optB88-vdW is close kin to rev-vdW-DF2, so their agreement shows little. RPBE has no dispersion, so it binds large fragments too weakly, to the slab and to each other. A star marks what is adsorbed. Energies are electronic, with no zero-point energy unless they say so. PET-MAD ran with D3 dispersion. The slab is Al32Co32, with its lowest 32 atoms held, in a cell of 0.91 nm² by 25 Å, with a dipole correction. Its k-mesh is 2×2 shifted for structures and 3×3 shifted for energies, which are extrapolated from a Gaussian smearing of 0.2 eV. Each energy had a search for lower electronic states. rev-vdW-DF2's also tested for a magnet, and the other methods have spin only where it found one. Each layer is the lowest that was found with every copy whole and touching the slab, and with no atom of the slab over about 1.8 Å from its site. It has to repeat with the cell, so an order that doesn't fit is missed. Copies may not come within bonding distance, of about 1.25 single bonds, except by metal, Si or B atoms, or as bare P. Nothing here tests a layer against breaking up, or against a compound of the film. The cell holds only a few copies, and some counts can't pack evenly in it. So where the binding jumps, and by how much, depends on the cell as well as on the ligand. ", "known_errors": ["Against 9 binding energies of H, O and small molecules on Ru, Rh and Ir, derived from measurements, the mean absolute error was 0.33 eV (29% of the mean size) in rev-vdW-DF2, 0.49 (43%) in r²SCAN+rVV10, 0.33 (29%) in optB88-vdW and 0.29 (25%) in RPBE. In rev-vdW-DF2, all of them were too strong. RPBE's error is mostly that of NH₃ and two alkanes, which it binds too weakly or not at all. In rev-vdW-DF2, 7 differences between them of over 0.2 eV (0.61 on average) were 25% off, and 100% had the right sign. So rev-vdW-DF2 missed our pass mark (0.2 eV and 25%, with differences under 50% off and 85% right in sign). Trends between faces are barely tested. No measured case had a halogen, a precursor or a large ligand, or was on Mo or a compound.", "Against the 7 densest layers seen in vacuum on Ru and Rh, the mean absolute error was 0.10 of a layer (17% of the mean size) in rev-vdW-DF2, 0.14 (23%) in r²SCAN+rVV10, 0.10 (17%) in optB88-vdW and 0.08 (14%) in RPBE. Ours end where one more molecule binds by under 30 kT, partly at assumed temperatures, and Cl's and Br's were 56% and 31% too dense in rev-vdW-DF2, though slow sticking may limit the measured ones. Against 2 measured falls of binding with coverage on Ru, the mean absolute error was 0.18 eV (41% of the mean size) in rev-vdW-DF2, 0.15 (34%) in r²SCAN+rVV10, 0.18 (40%) in optB88-vdW and 0.07 (16%) in RPBE. So rev-vdW-DF2 met our pass mark (20% in the layers, and 0.2 eV and 50% in the falls). No measured case was of a large ligand, or on Mo or a compound.", "For 42 random fragments and faces, a search twice as long from another seed differed by 0.010 eV a copy on average over 216 counts (4% of their mean change with coverage), and 0.24 at worst, where no atom of the slab had moved by over 0.8 Å. Where one had, it was 0.037 eV a copy on average over 69 counts (11% of their mean change with coverage), and 0.23 at worst.", "In 54 random cases with no spin in the narrower cells, VASP's r²SCAN+rVV10 gave the changes in a copy's mean energy with coverage within 0.011 eV of this program's on average (2.4% of their mean size), and 0.05 eV at worst."], "search": "At each count the learned potential PET-MAD began 80 to 96 relaxations, of ordered and random arrangements and of changes to the lowest. Another learned potential also ranked the lowest, with short anneals. DFT relaxed up to 4 of each count, and a lower one may exist.", "reaction": "5 CH4(g) → (Cp)* + 7.5 H2(g)", "how_to_read": "A further copy's energy is the mean for those added since the row before. Structures have z from the clean slab's highest atom, and leave out H. Distances between copies leave out H.", "clean_face_in_rev-vdW-DF2": {"sides_Å": [[9.83, 0.0], [-3.28, 9.27]], "repeats_of_its_smallest_cell": 8, "work_function_eV": 5.0, "highest_atoms_Å": "Al 4.92 6.95 -2.12; Al 0.00 6.95 -2.12; Al 3.28 4.64 -2.12; Al 6.56 2.32 -2.12; Al -1.64 4.64 -2.12; Al 1.64 2.32 -2.12; Al 1.64 9.27 -2.12; Al -3.28 9.27 -2.12; Co 5.74 4.64 -2.14; Co 0.82 4.64 -2.14; Co 4.10 2.32 -2.14; Co 4.10 9.27 -2.14; Co -0.82 2.32 -2.14; Co -0.82 9.27 -2.14; Co 2.46 6.95 -2.14; Co -2.46 6.95 -2.14; Al 6.56 5.80 0.00; Al 1.64 5.79 0.00; Al 4.92 3.48 0.00; Al 8.19 1.16 0.00; Al 0.00 3.48 0.00; Al 3.28 1.16 0.00; Al 3.28 8.11 0.00; Al -1.64 8.11 0.00; Co 4.10 5.80 -0.20; Co -0.82 5.80 -0.20; Co 2.46 3.48 -0.20; Co 5.74 1.16 -0.20; Co 7.37 3.48 -0.20; Co 0.82 1.16 -0.20; Co 0.82 8.11 -0.20; Co 5.73 8.11 -0.20"}, "layers": [{"copies": 1, "per_nm²": 1.1, "each_further_copy_eV": {"rev-vdW-DF2": 4.64, "r²SCAN+rVV10": 5.14, "optB88-vdW": 4.77, "RPBE": 6.41, "range": "1.77 eV, 34% of their mean size (0.50 eV without RPBE)", "signs": "agree"}, "in_rev-vdW-DF2": {"copies_by_their_bonds": {"C to 1 Al; C to 1 Al and 1 Co (×2); C to 1 Co (×2)": 1}, "bonds_to_the_slab_Å": {"C–Al": "2.10 to 2.50", "C–Co": "2.10 to 2.12"}, "mean_bader_charge_e": -1.02, "work_function_eV": 4.26, "largest_move_of_a_slab_atom_Å": 0.16, "structure_Å": "C 5.00 -0.98 1.84; C 5.87 0.24 1.84; C 5.00 1.39 1.92; C 3.60 0.93 2.03; C 3.63 -0.54 1.92"}}, {"copies": 2, "per_nm²": 2.2, "each_further_copy_eV": {"rev-vdW-DF2": 4.58, "r²SCAN+rVV10": 5.08, "optB88-vdW": 4.69, "RPBE": 6.53, "range": "1.95 eV, 37% of their mean size (0.50 eV without RPBE)", "signs": "agree"}, "mean_of_all_copies_eV": {"rev-vdW-DF2": 4.61, "r²SCAN+rVV10": 5.11, "optB88-vdW": 4.73, "RPBE": 6.47}, "in_rev-vdW-DF2": {"copies_by_their_bonds": {"C to 1 Al; C to 1 Al and 1 Co (×2); C to 1 Co (×2)": 2}, "bonds_to_the_slab_Å": {"C–Al": "2.09 to 2.51", "C–Co": "2.09 to 2.11"}, "to_the_nearest_other_copy_Å": "3.62", "mean_bader_charge_e": -1.11, "work_function_eV": 3.93, "largest_move_of_a_slab_atom_Å": 0.15, "structure_Å": "C 5.01 -0.98 1.83; C 5.87 0.25 1.83; C 4.99 1.39 1.90; C 3.59 0.94 2.02; C 3.63 -0.54 1.91; C -2.59 4.40 1.83; C -1.72 5.62 1.84; C -0.35 5.17 1.91; C -0.32 3.69 2.02; C -1.73 3.25 1.90"}}, {"copies": 3, "per_nm²": 3.3, "each_further_copy_eV": {"rev-vdW-DF2": 5.65, "r²SCAN+rVV10": 6.3, "optB88-vdW": 5.62, "RPBE": 7.63, "range": "2.01 eV, 32% of their mean size (0.68 eV without RPBE)", "signs": "agree"}, "mean_of_all_copies_eV": {"rev-vdW-DF2": 4.96, "r²SCAN+rVV10": 5.51, "optB88-vdW": 5.03, "RPBE": 6.86}, "in_rev-vdW-DF2": {"copies_by_their_bonds": {"C to 1 Al; C to 1 Al and 1 Co; C to 1 Co; H to 1 Co": 1, "C to 1 Al; C to 1 Al and 1 Co (×2); C to 1 Co (×2)": 1, "C to 1 Al; C to 1 Co (×3)": 1}, "bonds_to_the_slab_Å": {"C–Al": "2.10 to 2.50", "C–Co": "2.07 to 2.29", "H–Co": "1.84"}, "to_the_nearest_other_copy_Å": "3.08 to 3.17", "mean_bader_charge_e": -0.86, "work_function_eV": 3.82, "largest_move_of_a_slab_atom_Å": 0.18, "structure_Å": "C 9.03 0.26 1.73; C 10.16 1.15 2.00; C 9.66 2.28 2.71; C 8.28 2.15 2.85; C 7.87 0.93 2.26; C 0.03 5.87 1.80; C 0.93 7.07 1.82; C 0.08 8.23 1.94; C -1.33 7.80 2.02; C -1.33 6.34 1.88; C 5.18 4.25 2.28; C 4.60 2.99 2.27; C 3.17 3.12 1.94; C 2.91 4.54 1.80; C 4.20 5.27 1.93"}}, {"copies": 4, "per_nm²": 4.4, "each_further_copy_eV": {"rev-vdW-DF2": 5.41, "r²SCAN+rVV10": 5.92, "optB88-vdW": 5.41, "RPBE": 7.64, "range": "2.23 eV, 37% of their mean size (0.51 eV without RPBE)", "signs": "agree"}, "mean_of_all_copies_eV": {"rev-vdW-DF2": 5.07, "r²SCAN+rVV10": 5.61, "optB88-vdW": 5.13, "RPBE": 7.05}, "in_rev-vdW-DF2": {"copies_by_their_bonds": {"C to 1 Al and 2 Co; C to 1 Co (×2)": 4}, "bonds_to_the_slab_Å": {"C–Al": "2.25", "C–Co": "2.07 to 2.33"}, "to_the_nearest_other_copy_Å": "3.15", "mean_bader_charge_e": -0.79, "work_function_eV": 3.97, "moment_of_the_cell_μB": 0.0, "largest_move_of_a_slab_atom_Å": 0.17, "structure_Å": "C -0.87 -0.84 2.01; C -1.36 0.26 2.83; C -0.46 1.29 2.80; C 0.67 0.95 1.96; C 0.48 -0.46 1.58; C 4.24 -0.95 1.96; C 3.55 0.00 2.80; C 4.22 1.19 2.82; C 5.42 1.10 2.01; C 5.51 -0.30 1.58; C -2.31 3.69 1.96; C -3.01 4.63 2.80; C -2.33 5.83 2.83; C -1.13 5.73 2.01; C -1.04 4.33 1.58; C 2.41 3.79 2.01; C 1.92 4.89 2.82; C 2.82 5.93 2.80; C 3.94 5.59 1.96; C 3.76 4.17 1.58"}}, {"copies": 5, "per_nm²": 5.5, "each_further_copy_eV": {"rev-vdW-DF2": 9.53, "r²SCAN+rVV10": 10.53, "optB88-vdW": 9.34, "RPBE": 11.44, "range": "2.10 eV, 21% of their mean size (1.19 eV without RPBE)", "signs": "agree"}, "mean_of_all_copies_eV": {"rev-vdW-DF2": 5.96, "r²SCAN+rVV10": 6.6, "optB88-vdW": 5.97, "RPBE": 7.93}, "in_rev-vdW-DF2": {"copies_by_their_bonds": {"C to 1 Al and 2 Co; H to 1 Co": 1, "C to 1 Al; C to 1 Co; H to 1 Co": 1, "C to 1 Co (×2); H to 1 Co": 1, "C to 1 Al and 1 Co": 1, "C to 1 Al and 2 Co; C to 1 Co (×2)": 1}, "bonds_to_the_slab_Å": {"C–Al": "2.29 to 2.52", "C–Co": "2.06 to 2.33", "H–Co": "1.60 to 1.74"}, "to_the_nearest_other_copy_Å": "2.76 to 3.02", "mean_bader_charge_e": -0.57, "work_function_eV": 4.06, "largest_move_of_a_slab_atom_Å": 0.19, "structure_Å": "C 6.04 3.05 2.44; C 6.69 2.10 1.54; C 7.68 1.46 2.43; C 7.59 1.96 3.70; C 6.56 2.96 3.71; C 1.97 8.55 2.90; C 1.37 7.76 1.86; C 1.45 6.38 2.33; C 2.07 6.38 3.58; C 2.38 7.72 3.93; C 5.02 7.69 1.90; C 4.60 6.27 1.89; C 4.90 5.72 3.15; C 5.55 6.70 3.94; C 5.66 7.87 3.21; C -1.78 5.87 1.89; C -1.27 4.84 2.83; C -0.86 5.44 3.99; C -1.03 6.86 3.87; C -1.57 7.13 2.64; C 2.40 1.02 2.62; C 3.17 2.14 2.66; C 2.50 3.25 1.99; C 1.17 2.73 1.63; C 1.14 1.29 1.95"}}], "denser_layers": "With 6 copies DFT's relaxations left no such layer: two copies came within bonding distance (1 start). Beyond 4 in the cell further copies bind over 3.5 eV more weakly than a lone one in rev-vdW-DF2, so those rows are forced packings. A real layer may saturate well before that.", "lower_structures": ["In rev-vdW-DF2, with 5 in the cell, a start in which two copies came within bonding distance ended 0.98 eV a cell lower, so that layer is at best metastable."], "whether_the_methods_agree_on_further_copies": {"margin_eV": 0.05, "on_each_member's_sign": {"agree": 5, "disagree": 0}, "on_each_pair's_order": {"agree": 8, "disagree": 1, "too_close_to_tell": 1}}, "notes_on_the_results": {"doubts": ["The layer of 4 has a moment, but r²SCAN+rVV10 would make the whole slab a magnet. So that method ran without spin, and its energy includes rev-vdW-DF2's change with spin, of -0.01 eV."]}, "run_times": ["a search for a fragment's layers with the learned potential PET-MAD (124 atoms): 2,804 s on 16 vCPUs (AMD EPYC).", "anneals by molecular dynamics, and relaxations with a learned potential, and not DFT, 6 runs (74 to 124 atoms): 81 to 115 s each on one shared H100.", "relaxations with a learned potential, and not DFT, 6 runs (74 to 124 atoms): 1 to 3 s each on one shared H100.", "rev-vdW-DF2 relaxation of a slab in our DFT code, 22 runs (64 to 124 atoms): 17 to 438 s each on 16 vCPUs (AMD EPYC, Intel Xeon).", "rev-vdW-DF2 single point on a slab in our DFT code, with a search for lower electronic states, 8 runs (64 to 114 atoms): 11 to 2,065 s each on 16 vCPUs (AMD EPYC, Intel Xeon).", "r²SCAN+rVV10 single point on a slab in our DFT code, with a search for lower electronic states, 6 runs (64 to 114 atoms): 66 to 314 s each on 16 vCPUs (AMD EPYC, Intel Xeon).", "optB88-vdW single point on a slab in our DFT code, with a search for lower electronic states, 5 runs (64 to 114 atoms): 23 to 110 s each on 16 vCPUs (AMD EPYC, Intel Xeon).", "RPBE single point on a slab in our DFT code, with a search for lower electronic states, 5 runs (64 to 114 atoms): 18 to 33 s each on 16 vCPUs (AMD EPYC, Intel Xeon).", "optB88-vdW single point on a slab in our DFT code, with a search for lower electronic states (104 atoms): 291 s on 32 vCPUs (Intel Xeon).", "RPBE single point on a slab in our DFT code, with a search for lower electronic states (104 atoms): 230 s on 32 vCPUs (Intel Xeon)."]}